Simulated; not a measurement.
{"formula": "K2Zn(CN)4", "space_group": "Fd-3m", "property": "relaxed structure and ground state", "method": {"name": "SCAN", "program": "VASP 6.6.1", "in_general": "The crystal is relaxed with density functional theory in VASP, a plane-wave PAW code, using SCAN, a meta-GGA functional, with spin. DFT starts from a learned potential's guess (PET-MAD or PET-OMat) where that lies near the starting structure, and from the starting structure too where the guess goes far. A few collinear magnetic orders are tried wherever a moment survives, and the relaxation keeps the starting symmetry unless such an order lowers it. All this is at 0 K, for perfectly ordered crystals, without zero-point energy, spin–orbit coupling, a Hubbard U or long-range dispersion forces. VASP gives the energies, forces and stresses, and our own optimiser moves the atoms and the cell, with the stress corrected for the finite cutoff."}, "values": {"volume_Å3_per_atom": 21.92, "density_g_per_cm3": 1.71, "formation_energy_eV_per_atom": -0.195, "band_gap_eV": 6.56, "least_direct_gap_eV": 6.63, "magnetic_order": "none"}, "structure": {"origin_choice": 2, "cell": {"a": 12.448}, "sites": [["K", "16c", 0, 0, 0], ["Zn", "8b", 0.375, 0.375, 0.375], ["C", "32e", 0.2828, 0.2828, 0.2828], ["N", "32e", 0.229, 0.229, 0.229]], "relaxed_in": "SCAN", "starting_structure": "a calculated one from the Materials Project", "before_relaxation": {"space_group": "Fd-3m", "origin_choice": 2, "cell": {"a": 12.698}, "sites": [["K", "16c", 0, 0, 0], ["Zn", "8b", 0.375, 0.375, 0.375], ["C", "32e", 0.2835, 0.2835, 0.2835], ["N", "32e", 0.2301, 0.2301, 0.2301]]}}, "notes_on_the_results": {"notes": ["Relaxed K₂Zn(CN)₄: space group Fd-3m, 22 atoms in the primitive cell, 21.92 Å³ per atom, 1.71 g/cm³", "Neighbours: K has 6 N at 2.87 Å [KN₆ octahedron, angles 79 to 101°]. Zn has 4 C at 1.99 Å [ZnC₄ tetrahedron]. C has 1 N at 1.16 Å and 1 Zn at 1.99 Å (N–C–Zn 180°). N has 1 C at 1.16 Å and 3 K at 2.87 Å.", "Formation energy: −0.195 eV per atom, from bcc K (space group Im-3m), hcp Zn (space group P6_3/mmc), graphite (space group P6_3/mmc) and N₂ molecules.", "Magnetism: no moments survive from a start with parallel spins.", "Band gap (SCAN): 6.56 eV, indirect, from X to Γ. The least direct gap is 6.63 eV, at X."]}, "run_times": {"this_calculation": ["The learned potential PET-MAD, first guess at the structure, which DFT may not use (22 atoms): 9 s on 4 vCPUs (AMD EPYC).", "VASP, SCAN single point (22 atoms, 2×2×2 k-mesh, spin-polarised, light settings): 9.3 min on 4 vCPUs (AMD EPYC).", "VASP, SCAN single point (22 atoms, 4×4×4 k-mesh): 3.5 min on 16 vCPUs (Intel Xeon).", "The learned potential PET-OMat, finite-difference Hessian to precondition DFT's relaxation (22 atoms): 10 s on 4 vCPUs (AMD EPYC).", "VASP, SCAN relaxation (22 atoms, 2×2×2 k-mesh, 3 steps): 7.0 min on 16 vCPUs (Intel Xeon).", "VASP, SCAN single point with band energies (22 atoms, 3×3×3 k-mesh, bands at 51 k-points): 16 min on 16 vCPUs (AMD EPYC).", "Together these used 7.8 vCPU-hours."]}}